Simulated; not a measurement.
{"formula": "BAs", "space_group": "F-43m", "property": "the elastic constants, and the bulk, shear and Young's moduli", "method": {"name": "small strains, starting from the crystal as relaxed in r²SCAN", "program": "VASP 6.6.1", "run_in": "r²SCAN", "as_run": ["VASP strained the relaxed crystal, in r²SCAN."], "in_general": "The cell is strained slightly along each independent direction, its atoms are relaxed, and the elastic constants are read from the stresses, in the ground state's own method and magnetic order. The moduli are Hill's means for a dense polycrystal at 0 K. They say how a perfect crystal gives at first, and nothing of when it yields or breaks. Our DFT code, VASP or ABINIT gives the forces and stresses, and our own scripts fit the constants to them. Outside our DFT code they also relax the atoms, and they correct VASP's stress for its cutoff."}, "notes": ["VASP strained the relaxed crystal, in r²SCAN."], "values": {"bulk_modulus_in_GPa": 140, "shear_modulus_in_GPa": 136, "Young's_modulus_in_GPa": 309}, "structure": {"cell": {"a": 4.786}, "sites": [["B", "4a", 0, 0, 0], ["As", "4c", 0.25, 0.25, 0.25]], "relaxed_in": "r²SCAN", "starting_structure": "a measured one from the Crystallography Open Database"}, "notes_on_the_results": {"notes": ["Elastic constants in GPa (atoms relaxed under strains of about 1%): C₁₁ = 287, C₁₂ = 65.8, C₄₄ = 157.", "A polycrystal, by Hill's mean: bulk modulus 140 GPa, shear modulus 136 GPa, Young's modulus 309 GPa, Poisson's ratio 0.13."]}, "run_times": {"this_calculation": ["The learned potential PET-OMat, finite-difference Hessian to precondition DFT's relaxation, 2 runs (2 atoms): 9 s each on 4 vCPUs (AMD EPYC).", "VASP, r²SCAN relaxation in a fixed cell for the elastic constants, 2 runs (2 atoms, 9×9×9 k-mesh, 2 steps): 33 to 34 s each on 4 vCPUs (AMD EPYC).", "Together these used 5.7 vCPU-minutes."]}}